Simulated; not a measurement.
{"formula": "SrPd4Ag8", "space_group": "I4/mmm", "property": "plasma frequency and Fermi velocity", "method": {"name": "r²SCAN", "program": "The DFT code and BoltzTraP2 26.3.1", "known_error": "In our tests on 28 metals, its plasma frequencies missed the measured ones by 13% in the median and were mostly too high, most of all in the magnets Fe and FeSn, at 1.7 and 2.6 times the measured."}, "notes": ["BoltzTraP2 interpolated the bands from 574 irreducible k-points. The sums over the Fermi surface are at 300 K, without spin–orbit coupling. The plasma frequency is Drude's, unscreened. All electrons are taken to have one mean free path λ, which isn't calculated. Correlations that make electrons heavier are left out."], "structure": {"cell": {"a": 9.345, "c": 5.459}, "sites": [["Sr", "2a", 0, 0, 0], ["Pd", "8f", 0.25, 0.25, 0.25], ["Ag", "8i", 0.3494, 0, 0], ["Ag", "8j", 0.2769, 0.5, 0]], "relaxed_in": "r²SCAN", "starting_structure": "a calculated one from the Alexandria database"}, "values": {"plasma_frequency_eV": 5.22, "rms_fermi_velocity_1e5_m_per_s": 8.44, "resistivity_times_mean_free_path_1e-16_ohm_m2": 15.9, "lowest_plasma_frequency_eV": 5.04, "highest_plasma_frequency_eV": 5.31, "resistivity_times_mean_free_path_along_best_axis_1e-16_ohm_m2": 15.8, "resistivity_times_mean_free_path_along_worst_axis_1e-16_ohm_m2": 16.0}, "ground_state": {"method": "r²SCAN", "program": "dft", "energy_above_hull_meV_per_atom": 20, "magnetic_order": "none"}, "notes_on_the_results": {"notes": ["The plasma frequency is 5.31 eV in the ab plane and 5.04 along c, with a root mean square of 5.22. On their own k-mesh, these sums have 0.27 states per eV and atom at the Fermi level.", "The resistivity times λ is 15.8 × 10⁻¹⁶ Ω m² in the ab plane and 16.0 along c, with a harmonic mean of 15.9."]}, "run_times": {"this_property": ["r²SCAN single point with band energies (13 atoms, 180 k-points, bands at 42 k-points): 24 s on 4 vCPUs (AMD EPYC).", "r²SCAN single point with band energies, 6 runs (13 atoms, 180 k-points): from 10 s (bands at 94 k-points) to 37 s (bands at 320 k-points) on 16 vCPUs (AMD EPYC), summing to 2.7 min.", "BoltzTraP2, band interpolation and Boltzmann transport, 4 runs (13 atoms, 6 bands): from 7 s (236 irreducible k-points) to 12 s (42 irreducible k-points) on 4 vCPUs (Intel Xeon), summing to 39 s.", "Together these used 47 vCPU-minutes."]}}